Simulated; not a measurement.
{"material": "amorphous SiO₂/largely crystalline HfO₂ with an oxide layer of 50% Dy and 50% V", "family": "dipole layers between amorphous silica and largely crystalline hafnia", "design": {"dopant": "Dy", "codopant": "V", "share": 50}, "added_cations_1e14_per_cm2": {"Dy": 3.63, "V": 3.63}, "method": "Learned potentials made this structure. NEP89 quenched the two films, and PET-MAD relaxed them, and then, with every mass set to 25 u, melted the middle of the stack at 5000 K, held it at 3200 K for 4.5 ps, cooled it to 1400 K in 9 ps and then to 100 K, and relaxed it. r²SCAN in our DFT code at 500 eV (PAW, Γ point, dipole correction) then relaxed it for up to 12 steps, towards 0.12 eV/Å. Atoms tagged 0 stayed where the potentials put them, and those tagged 2 moved as one body. The undoped stacks' and crystalline oxides' values were calculated beforehand in our DFT code, with the same PAW files. A threshold shift is the vacuum step of a blank, which is the same stack with a layer of HfO₂, less this stack's. The learned potential is poor for open 4f shells, so it melted Y in place of Dy, and only the DFT relaxation tells the two apart. There Dy is trivalent, with its 4f electrons held in the core, so their levels are left out of the gap.", "check_against_measurements": "This method missed its check: for six elements, differences between mean shifts were 0.32 V off, where 0.25 was allowed and predicting no change gives 0.44. That supports a large change's direction, and not its size. The other quantities are unchecked. Measured with Dy alone, in other stacks: about −0.25 V from a 1 nm cap, of which an unknown share reached the interface (Van Elshocht et al., Journal of Vacuum Science and Technology B 27, 209, 2009). No measured shift was compared for V.", "limits": "There is no silicon channel, gate metal or fixed charge, and the layer was put at the interface by hand. The potentials have no explicit long-range electrostatics. PET-MAD's energies favour large dipoles more than r²SCAN's do, so it probably exaggerates differences between layers. The slab's free faces can set its gap. The melt's height is fixed by an assumed volume for each oxide, which the added thickness mostly repeats.", "note": "This is one small glass. Its step scatters from glass to glass by 0.6 to 1.2 V, depending on the layer, so only the mean of many is a prediction. A state's shares are as our DFT code divides it among the atoms, and another division would give other shares.", "caution": "Some of these results are doubtful; see the notes after them.", "zero_of_the_shifts": "The blank only adds HfO₂ to HfO₂, which should shift nothing, yet its vacuum step lies 0.26 ± 0.05 V from that of the stack with no layer, for an unknown cause. So the zero of these shifts is unsure by about that much, and those from the blank were mostly more negative than the measured ones.", "threshold_shift_of_all_cells_V": {"mean": -0.297, "standard_error": 0.083, "cells": 126, "mean_from_the_stack_with_no_layer": -0.037}, "r2SCAN": {"vacuum_step_hafnia_less_silica_eV": -2.29, "slab_gap_eV": 1.599, "highest_filled_state_shares": {"O": 0.95, "Si": 0.03, "Hf": 0.0, "V": 0.01, "Dy": 0.02}, "lowest_empty_state_shares": {"O": 0.28, "Si": 0.0, "Hf": 0.05, "V": 0.66, "Dy": 0.0}, "threshold_shift_V": 1.494, "largest_force_left_eV_per_angstrom": 0.968, "dopants": {"Dy": {"effective_coordination_number": 5.37, "oxygen_bond_angstrom": 2.266, "share_of_its_oxygens_on_Si": 0.2, "share_of_its_oxygens_on_Hf": 0.45}, "V": {"effective_coordination_number": 3.75, "oxygen_bond_angstrom": 1.713, "share_of_its_oxygens_on_Si": 0.07, "share_of_its_oxygens_on_Hf": 0.47}}, "Si_O_Si_bridges": 47, "oxygens_on_one_Si": 3, "O_O_bonds": 0}, "structure_from_the_learned_potentials": {"cell_angstrom": [10.5, 10.5, 30.0], "elements": "O Si O O Si O O O Si O O O Si Si O O Si O O Si Si Si O O O O O O O Si Si O O Si O Si Si O Si O O O O O O O Si O O Si O Si O Si O Si O O O Si O O O Si O O Si Si O O O O O O Hf O O Hf O Hf O Hf O O Hf O O O O O O Hf O O Hf Hf O O Hf O Hf O O O O O O Hf Hf Hf O Hf O Hf Hf O Hf O O O O Hf O O O Hf Hf O O Hf O O O Hf O O Hf O O O Hf O O O O O O V Dy O O O O O O V O O Dy O O O Dy O V Dy O V", "tags": "111010011110011110000000011011011100110100001000111110100110100100001011222122221211212122112121111122112111112221121122112212211222121112221221111111111111111111111111", "positions_angstrom": [[0.274, 8.343, 12.618], [9.684, 9.454, 12.208], [6.0, 6.206, 9.256], [5.727, 4.44, 7.531], [4.206, 7.771, 11.967], [9.86, 3.636, 6.131], [4.069, 10.345, 7.87], [7.568, 7.801, 10.651], [0.727, 1.442, 11.976], [6.899, 3.895, 9.918], [5.798, 8.307, 12.816], [3.89, 1.062, 5.527], [5.192, 7.603, 6.315], [6.055, 1.084, 11.02], [1.054, 4.632, 10.208], [3.25, 5.712, 9.25], [1.661, 5.955, 9.458], [2.062, 2.992, 5.88], [9.553, 6.292, 6.289], [6.739, 4.906, 8.688], [4.602, 10.347, 6.324], [10.162, 10.208, 6.757], [0.714, 2.523, 8.067], [4.682, 3.587, 5.443], [3.867, 2.398, 7.786], [8.207, 9.057, 12.881], [2.202, 1.037, 12.478], [0.279, 1.008, 5.96], [9.081, 2.481, 9.634], [8.488, 8.627, 9.575], [3.622, 2.554, 6.166], [1.395, 7.187, 10.512], [4.82, 1.296, 12.042], [6.965, 8.768, 11.807], [6.201, 0.14, 6.492], [4.479, 6.776, 9.159], [1.261, 7.148, 12.145], [0.684, 1.218, 10.383], [4.22, 1.172, 8.812], [3.273, 0.797, 10.073], [7.399, 4.626, 5.555], [4.439, 8.884, 5.617], [8.222, 4.952, 8.002], [5.248, 6.187, 5.521], [5.672, 1.456, 9.478], [1.017, 6.368, 7.997], [5.783, 4.693, 5.938], [9.318, 7.638, 8.625], [8.578, 3.518, 14.898], [1.199, 4.324, 11.838], [3.667, 9.403, 12.067], [3.467, 0.432, 11.671], [10.143, 0.43, 12.667], [8.778, 4.847, 6.455], [6.472, 10.044, 11.01], [7.301, 9.563, 6.995], [8.658, 9.953, 6.216], [3.413, 9.024, 15.392], [4.828, 6.239, 12.106], [10.303, 7.266, 7.381], [7.352, 1.874, 11.506], [10.142, 0.188, 8.311], [4.367, 7.405, 7.686], [8.044, 3.108, 10.726], [7.586, 9.566, 8.597], [0.325, 8.695, 6.727], [10.347, 1.604, 9.078], [0.586, 2.57, 6.452], [0.346, 2.989, 12.257], [6.732, 8.081, 6.592], [9.432, 9.48, 10.598], [4.302, 7.893, 10.302], [8.768, 9.461, 22.543], [5.268, 6.738, 22.742], [1.769, 8.212, 24.128], [7.057, 5.232, 20.747], [3.51, 1.816, 24.551], [0.015, 0.376, 23.021], [5.262, 4.209, 22.545], [0.015, 5.625, 23.028], [3.61, 7.192, 17.323], [5.271, 8.211, 24.132], [7.052, 2.674, 20.629], [2.747, 7.267, 12.807], [7.016, 0.374, 23.029], [0.282, 8.263, 20.332], [7.014, 1.814, 24.557], [5.26, 2.427, 18.84], [0.018, 9.507, 24.495], [1.766, 6.738, 22.74], [8.967, 5.029, 18.845], [0.436, 1.839, 18.72], [1.765, 1.488, 22.736], [10.49, 5.383, 20.94], [8.762, 2.961, 24.132], [3.721, 6.619, 19.201], [3.583, 0.133, 20.904], [3.555, 4.098, 15.84], [7.029, 6.148, 18.882], [1.659, 6.681, 15.464], [1.763, 2.96, 24.129], [7.022, 9.508, 24.505], [1.436, 0.162, 18.684], [0.215, 2.895, 20.495], [3.518, 7.068, 24.551], [5.738, 10.11, 18.481], [3.531, 5.474, 20.902], [6.989, 1.444, 18.974], [8.912, 9.348, 20.41], [10.359, 6.604, 19.314], [0.015, 1.813, 24.553], [3.516, 5.625, 23.026], [8.767, 6.738, 22.741], [1.764, 9.735, 20.363], [1.926, 4.069, 20.438], [8.765, 1.491, 22.739], [8.679, 3.598, 16.9], [0.067, 2.713, 16.928], [3.52, 9.51, 24.503], [0.02, 7.065, 24.556], [10.381, 0.208, 20.842], [8.832, 3.802, 20.5], [5.274, 9.458, 22.546], [5.266, 1.487, 22.743], [7.105, 4.947, 17.162], [8.769, 8.212, 24.129], [7.016, 5.623, 23.03], [8.862, 2.371, 18.887], [2.687, 4.076, 12.319], [3.516, 0.374, 23.026], [7.006, 4.256, 24.506], [1.772, 9.459, 22.542], [6.97, 7.654, 17.285], [5.262, 2.962, 24.131], [7.015, 10.347, 20.765], [6.975, 9.822, 15.947], [5.095, 9.384, 20.389], [8.757, 4.21, 22.548], [7.02, 7.064, 24.557], [1.763, 4.209, 22.546], [5.196, 3.733, 20.469], [0.008, 4.256, 24.502], [3.511, 4.259, 24.503], [1.762, 5.685, 18.886], [6.112, 3.719, 13.848], [8.45, 7.507, 19.661], [1.994, 3.089, 18.607], [7.027, 9.342, 17.494], [4.202, 4.869, 13.512], [7.144, 2.226, 17.059], [4.813, 6.754, 14.948], [0.039, 7.648, 17.551], [7.636, 5.89, 13.898], [8.345, 10.094, 18.477], [5.106, 5.064, 18.812], [10.46, 6.913, 16.021], [3.471, 2.932, 20.845], [9.26, 7.662, 15.18], [5.358, 3.622, 16.961], [8.447, 4.07, 11.981], [3.218, 8.348, 20.025], [10.084, 5.272, 16.391], [6.931, 7.734, 14.731], [0.612, 5.7, 12.555], [3.369, 7.464, 15.62], [1.69, 4.326, 16.818], [5.597, 7.525, 19.699], [7.697, 4.252, 13.607]]}, "structure_after_r2SCAN": {"cell_angstrom": [10.5, 10.5, 30.0], "elements": "O Si O O Si O O O Si O O O Si Si O O Si O O Si Si Si O O O O O O O Si Si O O Si O Si Si O Si O O O O O O O Si O O Si O Si O Si O Si O O O Si O O O Si O O Si Si O O O O O O Hf O O Hf O Hf O Hf O O Hf O O O O O O Hf O O Hf Hf O O Hf O Hf O O O O O O Hf Hf Hf O Hf O Hf Hf O Hf O O O O Hf O O O Hf Hf O O Hf O O O Hf O O Hf O O O Hf O O O O O O V Dy O O O O O O V O O Dy O O O Dy O V Dy O V", "tags": "111010011110011110000000011011011100110100001000111110100110100100001011222122221211212122112121111122112111112221121122112212211222121112221221111111111111111111111111", "positions_angstrom": [[0.272, 8.288, 12.653], [9.695, 9.416, 12.209], [5.999, 6.202, 9.266], [5.727, 4.44, 7.531], [4.238, 7.851, 11.854], [9.86, 3.636, 6.131], [4.069, 10.345, 7.87], [7.558, 7.809, 10.607], [0.713, 1.437, 11.992], [6.856, 3.872, 9.897], [5.752, 8.333, 12.688], [3.89, 1.062, 5.527], [5.192, 7.603, 6.315], [6.058, 1.124, 11.025], [0.967, 4.672, 10.177], [3.244, 5.719, 9.266], [1.658, 5.975, 9.462], [2.062, 2.992, 5.88], [9.553, 6.292, 6.289], [6.739, 4.906, 8.688], [4.602, 10.347, 6.324], [10.162, 10.208, 6.757], [0.714, 2.523, 8.067], [4.682, 3.587, 5.443], [3.867, 2.398, 7.786], [8.186, 9.072, 12.832], [2.192, 1.048, 12.495], [0.279, 1.008, 5.96], [9.049, 2.446, 9.607], [8.502, 8.636, 9.557], [3.622, 2.554, 6.166], [1.487, 7.174, 10.595], [4.815, 1.307, 12.049], [6.969, 8.787, 11.74], [6.201, 0.14, 6.492], [4.479, 6.776, 9.159], [1.33, 7.132, 12.22], [0.661, 1.23, 10.402], [4.22, 1.172, 8.812], [3.246, 0.86, 10.067], [7.399, 4.626, 5.555], [4.439, 8.884, 5.617], [8.222, 4.952, 8.002], [5.248, 6.187, 5.521], [5.664, 1.463, 9.486], [1.017, 6.368, 7.997], [5.783, 4.693, 5.938], [9.318, 7.638, 8.625], [8.918, 4.178, 14.655], [1.236, 4.278, 11.762], [3.617, 9.436, 11.99], [3.445, 0.477, 11.646], [10.157, 0.392, 12.683], [8.778, 4.847, 6.455], [6.532, 10.106, 10.996], [7.301, 9.563, 6.995], [8.658, 9.953, 6.216], [3.846, 9.071, 15.047], [4.716, 6.269, 11.876], [10.303, 7.266, 7.381], [7.317, 1.965, 11.546], [10.142, 0.188, 8.311], [4.367, 7.405, 7.686], [8.036, 3.121, 10.676], [7.586, 9.566, 8.597], [0.325, 8.695, 6.727], [10.347, 1.604, 9.078], [0.586, 2.57, 6.452], [0.352, 2.992, 12.277], [6.732, 8.081, 6.592], [9.477, 9.436, 10.6], [4.319, 7.998, 10.203], [8.763, 9.912, 22.113], [5.264, 7.189, 22.312], [1.765, 8.664, 23.698], [7.016, 5.711, 20.381], [3.506, 2.268, 24.122], [0.011, 0.827, 22.592], [5.257, 4.66, 22.116], [0.011, 6.076, 22.599], [3.439, 7.066, 16.754], [5.266, 8.663, 23.703], [7.038, 3.13, 20.205], [2.821, 7.361, 12.943], [7.012, 0.825, 22.599], [0.259, 8.685, 19.932], [7.01, 2.265, 24.127], [5.287, 2.972, 18.357], [0.014, 9.959, 24.065], [1.762, 7.189, 22.31], [8.845, 5.438, 18.525], [0.479, 2.336, 18.301], [1.76, 1.94, 22.306], [10.452, 5.852, 20.51], [8.758, 3.412, 23.703], [3.698, 7.066, 18.723], [3.552, 0.551, 20.495], [3.527, 4.389, 15.366], [7.002, 6.637, 18.502], [1.523, 7.046, 15.073], [1.758, 3.411, 23.7], [7.017, 9.959, 24.076], [1.44, 0.644, 18.26], [0.242, 3.356, 20.089], [3.513, 7.519, 24.122], [5.721, 10.639, 18.053], [3.56, 5.957, 20.458], [6.975, 1.953, 18.522], [8.92, 9.809, 19.973], [10.342, 7.027, 18.844], [0.01, 2.264, 24.123], [3.512, 6.076, 22.597], [8.763, 7.19, 22.311], [1.746, 10.153, 19.895], [1.941, 4.541, 20.022], [8.761, 1.942, 22.31], [8.735, 4.164, 16.657], [0.105, 3.302, 16.576], [3.516, 9.961, 24.074], [0.015, 7.517, 24.126], [10.374, 0.659, 20.411], [8.838, 4.213, 20.122], [5.269, 9.91, 22.117], [5.262, 1.938, 22.313], [7.163, 5.586, 16.663], [8.765, 8.663, 23.7], [7.011, 6.075, 22.6], [8.895, 2.798, 18.508], [2.756, 3.932, 12.03], [3.511, 0.826, 22.596], [7.001, 4.707, 24.077], [1.768, 9.91, 22.113], [6.77, 8.153, 16.951], [5.258, 3.413, 23.702], [7.008, 10.802, 20.346], [6.957, 10.244, 15.523], [5.089, 9.864, 19.939], [8.752, 4.662, 22.119], [7.016, 7.515, 24.128], [1.758, 4.66, 22.116], [5.204, 4.225, 20.024], [0.004, 4.707, 24.073], [3.507, 4.71, 24.074], [1.748, 6.149, 18.57], [6.302, 4.039, 13.994], [8.455, 7.986, 19.154], [2.039, 3.583, 18.203], [7.005, 9.84, 17.082], [4.28, 4.758, 13.202], [7.207, 2.817, 16.655], [4.896, 6.682, 14.645], [0.308, 8.39, 17.282], [7.741, 6.271, 13.425], [8.341, 10.567, 18.042], [5.146, 5.554, 18.364], [10.504, 7.518, 15.862], [3.498, 3.408, 20.431], [9.118, 8.09, 15.153], [5.421, 4.205, 16.432], [8.511, 4.173, 11.83], [3.214, 8.884, 19.326], [10.143, 5.974, 16.573], [6.893, 7.866, 14.636], [0.801, 5.639, 12.619], [3.418, 7.53, 15.016], [1.748, 4.869, 16.426], [5.563, 7.996, 19.329], [7.834, 4.614, 13.418]]}, "notes_on_the_results": {"known_limit": "Where our DFT code holds a lanthanide's 4f shell in the core, it uses pslibrary's PAW files with an added f projector. That projector was set by agreement with VASP, so a repeat in VASP isn't wholly independent. "}, "run_times": ["melt and quench of 2 cells with the learned potential PET-MAD, 64 runs (168 atoms): 2,543 to 5,725 s each on 4 vCPUs (AMD EPYC, Intel Xeon).", "r²SCAN relaxation in our DFT code, 128 runs (168 atoms): 115 to 1,198 s each on 16 vCPUs (AMD EPYC, Intel Xeon).", "HSE06 single point in our DFT code, 4 runs (168 atoms): 693 to 1,513 s each on 16 vCPUs (AMD EPYC, Intel Xeon)."]}